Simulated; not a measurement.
{"formula": "Fe3NiP8", "space_group": "P2/m", "property": "relaxed structure and formation energy", "method": {"name": "r²SCAN", "program": "dft", "known_error": "On magnetic metals in our tests, it missed measured formation enthalpies by 0.08 eV per atom and volumes by 2% on average. Its competing phases and elements may have used any of our builds. Put on one zero, their energies agreed within 0.13 meV per atom in nine of ten, but about one magnetic run in fifty ended in another state."}, "notes": ["A learned potential took the relaxation's first steps, and DFT finished it. No distortion of lower symmetry was looked for, except any that an order of spins or orbitals brings, so the crystal may be unstable against one.", "The hull is built from a list of measured and predicted phases of these elements, in the same method. Most of those were relaxed by a learned potential and then loosely by DFT, which in a few left the potential's cell as it was.", "In our tests the cohesive energies of 22 transition metals missed by 0.4 eV per atom on average, and a compound carries its elements' errors in proportion.", "The states at the Fermi level are averaged over about 0.1 eV.", "A label such as Fe1 counts that element's sites, in the structure's order.", "The formation energy is relative to ferromagnetic bcc Fe, ferromagnetic fcc Ni and black P (measured enthalpies usually start from red P or else from white P, which lies higher).", "Our list of phases has no other structure of this formula, so none was compared.", "r²SCAN puts the magnetic metals Cr, Fe and Co too low in energy beside many of their compounds, so one that has been made can seem unstable, most of all where that element is among its competing phases. In our tests, the formation energies of CoSb, Co₂P, Zr₂Co, HfCo₂, FeGe, FeSi and Cr₃Si lay about 0.1 to 0.2 eV per atom above measured ones, but those of Pt's alloys with Cr or Fe (CrPt₃, FePt, FePt₃ and Fe₃Pt) lay about as far below.", "r²SCAN can give a metal moments that are too large, or that the real one lacks, and can choose the wrong order."], "caution": "Some of these results are doubtful; see the notes after them.", "structure": {"cell": {"a": 4.892, "b": 2.81, "c": 11.228, "beta": 89.96}, "sites": [["Fe", "1a", 0, 0, 0], ["Fe", "2n", 0.5, 0.5, 0.7488], ["Ni", "1c", 0, 0, 0.5], ["P", "2m", 0.1743, 0, 0.6894], ["P", "2m", 0.1767, 0, 0.1842], ["P", "2n", 0.327, 0.5, 0.9346], ["P", "2n", 0.3322, 0.5, 0.4331]], "relaxed_in": "r²SCAN", "before_relaxation": {"source": "a guess, made by putting other elements into another crystal's structure, and relaxing or resizing it with learned potentials", "space_group": "P2/m", "cell": {"a": 4.91, "b": 2.759, "c": 11.24, "beta": 90.07}, "sites": [["Fe", "1a", 0, 0, 0], ["Fe", "2n", 0.4988, 0.5, 0.7496], ["Ni", "1c", 0, 0, 0.5], ["P", "2m", 0.1718, 0, 0.6898], ["P", "2m", 0.1758, 0, 0.183], ["P", "2n", 0.3273, 0.5, 0.9354], ["P", "2n", 0.3347, 0.5, 0.433]]}}, "values": {"formation_energy_eV_per_atom": -0.418, "energy_above_hull_meV_per_atom": 16, "cohesive_energy_eV_per_atom": 4.23, "band_gap_eV": 0.0, "states_at_fermi_level_per_eV_per_atom": 0.13, "unenhanced_sommerfeld_coefficient_mJ_per_K2_per_mol_of_atoms": 0.3, "density_g_per_cm3": 5.1, "volume_Å3_per_atom": 12.86, "magnetic_order": "antiferromagnetic", "kind_of_order_is_decided_in_this_method": false, "net_moment_μB_per_formula_unit": 0.0, "dimensions_of_bonding": 3, "is_polar": false, "nearest_neighbours_Å": {"Fe–P": 2.2, "P–P": 2.23, "Ni–P": 2.28}, "neighbours": {"Fe1 and Fe2": "6 P at 2.20 to 2.25 Å and 2 Fe at 2.81 Å [FeP₆ octahedron, angles 77 to 103°]", "Ni": "6 P (4 at 2.28 and 2 at 2.29 Å) [NiP₆ octahedron, angles 76 to 104°]", "P1": "2 Fe at 2.23 Å, 1 P at 2.23 Å and 1 Ni at 2.29 Å", "P2 and P3": "1 P at 2.23 to 2.24 Å and 3 Fe at 2.24 to 2.25 Å", "P4": "1 Fe at 2.20 Å, 1 P at 2.23 Å and 2 Ni at 2.28 Å"}, "shortest_distances_of_other_pairs_Å": {"Ni–Ni": 2.81, "Fe–Ni": 3.97}, "lowest_mixture_of_other_formulas": [{"formula": "FeP2", "space_group": "Pnnm", "share_of_atoms": 0.75, "formation_energy_eV_per_atom": -0.433, "structure_is_from": "the Materials Project"}, {"formula": "NiP2", "space_group": "Pnnm", "share_of_atoms": 0.25, "formation_energy_eV_per_atom": -0.436, "structure_is_by_analogy": true}], "energy_above_that_mixture_meV_per_atom": 16}, "notes_on_the_results": {"notes": ["Through its 6 P, Fe1 shares edges with 2 Fe, and corners with 8 Fe (Fe–P–Fe 125 to 126°). Through its 6 P, Fe2 shares edges with 2 Fe, and corners with 4 Fe (Fe–P–Fe 125 to 126°) and 4 Ni. Through its 6 P, Ni shares edges with 2 Ni, and corners with 8 Fe.", "The NiP₂ in the mixture lies 20 meV per atom below a measured form, which is in space group C2/c (COD 1526196).", "The relaxed crystal is itself among the listed phases, one built by analogy with a form of Fe₃NiAs₈.", "The magnetic order is undecided, since the lowest states are too close to rank with confidence."]}, "run_times": {"relaxation_and_ground_state": ["The learned potential PET-OMat, first guess at the structure, which DFT may not use (12 atoms): 9 s on 4 vCPUs (AMD EPYC).", "r²SCAN single point, 2 runs (12 atoms): 12 s (288 k-points, light settings) and 13 s (56 k-points, spin-polarised) on 4 vCPUs (AMD EPYC).", "r²SCAN single point, 30 runs (spin-polarised): from 10 s (12 atoms, 280 k-points, light settings) to 73 s (24 atoms, 160 k-points, light settings) on 16 vCPUs (AMD EPYC), summing to 12 min.", "r²SCAN relaxation, 5 runs (12 atoms, spin-polarised): from 18 s (240 k-points, 6 steps) to 34 s (216 k-points, 9 steps) on 16 vCPUs (AMD EPYC), summing to 2.1 min.", "r²SCAN single point (24 atoms, 144 k-points, spin-polarised, light settings): 68 s on 16 vCPUs (AMD EPYC).", "r²SCAN single point with band energies (12 atoms, 546 k-points, bands at 388 k-points, spin-polarised): 50 s on 16 vCPUs (AMD EPYC).", "Together these used 4.3 vCPU-hours."]}}